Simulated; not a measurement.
{"formula": "LuRu3O9", "space_group": "P2_1/m", "property": "surface energy and band edges", "of": {"face": "(0 0 1)", "terminations": ["2 O, with 2 O at 0.74 Å and Ru2O at 1.48 Å beneath it as cut", "O, with 2 Ru at 0.12 Å beneath it as cut"]}, "method": {"name": "r²SCAN on a slab, with HSE06 for the band edges that are marked so", "program": "dft", "known_error": "Magnets with a gap are untested, and on ten faces of other crystals ionisation energies were on average 0.8 eV too low in r²SCAN and 0.4 eV off in HSE06, and up to 1.7 and 1.1 too low."}, "notes": ["The slab was started in the crystal's magnetic order, and no other was tried at the face.", "The band edges given are the crystal's own.", "The surface stress is rough: in our test on one face of a metal, it went from 0.8 to 1.9 N/m with the mesh and the thickness.", "The moments are sizes, for each element's outermost atoms, however deep those lie. Each is within a sphere whose radius is about 0.4 of its atom's shortest bond, so a change in that bond at the face changes the value by that alone.", "The cut breaks 10.8 Ru–O (1.89 to 1.97 Å) bonds per nm², for the two new faces together.", "The slab's two sides differ, so its energy and stress are their means, and any pair of numbers is in the order of the terminations.", "The slab's atoms weren't shaken in DFT, so any distortion that orders the orbitals at the face may have been missed. In our tests with a U on six faces whose ions have a choice of orbitals, shaking lowered two surface energies, by 12 and 23%.", "The slab is bare and stoichiometric. A learned potential (PET-OMat) chose its cut and starting positions, from which r²SCAN relaxed it, with its middle held. A reconstruction may have been missed.", "The remaining notes are on the crystal's structure and ground state.", "r²SCAN can choose the wrong magnetic order, or give one to a crystal that really has none."], "caution": "Some of these results are doubtful; see the notes after them.", "values": {"mean_surface_energy_J_per_m2": 1.16, "ionisation_energy_eV": [7.01, 5.47], "electron_affinity_eV": [6.62, 5.08], "ionisation_energy_hse06_eV": [7.66, 6.43], "electron_affinity_hse06_eV": [6.22, 4.99], "work_function_eV": [6.82, 5.28], "mean_tensile_surface_stress_averaged_over_directions_N_per_m": 1.0, "outer_atoms_move_out_from_slab_middle_A": [{"O": -0.09}, {"O": 0.42}], "moment_within_spheres_of_topmost_atoms_μB": [{"Ru": {"least": 0.24, "greatest": 0.58}}, {"Ru": 0.71}], "their_moment_within_spheres_in_the_crystal_μB": [{"Ru": 1.18}, {"Ru": 0.98}]}, "structure": {"cell": {"a": 5.101, "b": 7.23, "c": 7.981, "beta": 94.18}, "sites": [["Lu", "2e", 0.0343, 0.25, 0.4319], ["Ru", "2a", 0, 0, 0], ["Ru", "4f", 0.4633, 0.0045, 0.6939], ["O", "2e", 0.11, 0.25, 0.9848], ["O", "2e", 0.3237, 0.25, 0.6601], ["O", "2e", 0.4065, 0.25, 0.305], ["O", "4f", 0.1467, 0.5676, 0.7864], ["O", "4f", 0.2552, 0.5437, 0.4694], ["O", "4f", 0.3222, 0.5603, 0.1203]], "relaxed_in": "r²SCAN", "starting_structure": "a guess, made by putting other elements into another crystal's structure, and relaxing or resizing it with learned potentials", "slab": {"atoms": 104, "thickness_A": 31.8, "surface_cell": {"a": 5.1, "b": 7.23, "gamma": 90.0}}}, "ground_state": {"method": "r²SCAN", "program": "dft", "energy_above_hull_meV_per_atom": 0, "magnetic_order": "antiferromagnetic"}, "notes_on_the_results": {"notes": ["The slab has no gap. That may be because its faces have states of their own or charge passes between them, but also because its d or f electrons have filled other orbitals than in the crystal, so all its values are doubtful.", "HSE06 was run on a mesh that is coarse for a slab with no gap, so its band edges are less sure.", "Another cut of this face gives 1.11 J/m².", "The remaining notes are on the crystal's structure and ground state.", "Without a U, the gap in r²SCAN of a compound with moments on an open d shell can be several times too narrow.", "The ground state leaves out spin–orbit coupling, which is strong on Ru, and can change or remove the moments, and with them the order and any gap."]}, "run_times": {"this_property": ["The learned potential PET-OMat, first guess at the structure, which DFT may not use (52 atoms): 11 s on 4 vCPUs (AMD EPYC).", "The learned potential PET-OMat, screening and relaxations of candidate slabs, 6 runs: from 9 s (at most 96 atoms) to 14 min (at most 200 atoms, 11 faces) on 16 vCPUs, summing to 28 min.", "r²SCAN single point, 20 runs (spin-polarised): from 20 s (52 atoms, 60 k-points) to 17 min (156 atoms, 12 k-points, cell with vacuum) on 16 vCPUs, summing to 87 min.", "r²SCAN single point, 5 runs (spin-polarised, cell with vacuum): from 14 min to 35 min (both of those: 156 atoms, 44 k-points) on 32 vCPUs (Intel Xeon), summing to 2.0 h.", "r²SCAN relaxation in a fixed cell, 9 runs (spin-polarised, cell with vacuum): from 4.3 min (104 atoms, 20 k-points, 6 steps) to 13 min (156 atoms, 10 k-points, 6 steps) on 16 vCPUs, summing to 68 min.", "r²SCAN relaxation in a fixed cell, 3 runs (spin-polarised, cell with vacuum): from 9.0 min (208 atoms, 8 k-points, 5 steps) to 32 min (156 atoms, 24 k-points, 7 steps) on 32 vCPUs (Intel Xeon), summing to 54 min.", "HSE06 single point with band energies (52 atoms, 18 k-points, bands at 7 k-points, spin-polarised): 2.0 min on 32 vCPUs (AMD EPYC).", "r²SCAN single point with band energies, 5 runs (spin-polarised): from 8 s (52 atoms, 18 k-points, bands at 1 k-point) to 31 min (208 atoms, 8 k-points, bands at 14 k-points, cell with vacuum) on 16 vCPUs, summing to 58 min.", "r²SCAN single point with band energies (156 atoms, 44 k-points, bands at 22 k-points, spin-polarised, cell with vacuum): 28 min on 32 vCPUs (Intel Xeon).", "HSE06 single point, 2 runs (52 atoms, 12 k-points, spin-polarised, cell with vacuum): 9.0 to 9.9 min each on 16 vCPUs (Intel Xeon).", "HSE06 single point, 2 runs (104 atoms, 8 k-points, spin-polarised, cell with vacuum): 17 to 23 min each on 32 vCPUs (Intel Xeon).", "Together these used 198 vCPU-hours.", "These runs were for 5 cuts of its faces together."]}}